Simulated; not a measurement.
{"formula": "Mn7Si3O14", "space_group": "P2_1", "property": "relaxed structure and formation energy", "method": {"name": "r²SCAN+U (U = 1.7 eV on Mn)", "program": "dft", "known_error": "On oxides and halides with a U in our tests, it missed measured formation enthalpies by 0.03 eV per atom and volumes by 1% on average. Its competing phases and elements may have used any of our builds. Put on one zero, their energies agreed within 0.13 meV per atom in nine of ten, but about one magnetic run in fifty ended in another state."}, "notes": ["A learned potential took the relaxation's first steps, and DFT finished it. No distortion of lower symmetry was looked for, except any that an order of spins or orbitals brings, so the crystal may be unstable against one.", "The hull is built from a list of measured and predicted phases of these elements, in the same method. Most of those were relaxed by a learned potential and then loosely by DFT, which in a few left the potential's cell as it was.", "The energies of the metals with a U, and of O₂, F₂ and Cl₂, each have a shift that is fitted to measured formation enthalpies.", "A label such as Mn1 counts that element's sites, in the structure's order.", "The formation energy is relative to Mn's fitted energy, diamond Si and O₂'s fitted energy.", "Its gap is called direct or indirect in the zone of the magnetic cell, which is twice as large as the crystal's primitive cell and folds its bands.", "In our tests on oxides of divalent Mn or Ni, the gap in r²SCAN with a U was mostly too narrow, by up to 1.8 eV.", "r²SCAN+U can choose the wrong magnetic order, or give one to a crystal that really has none."], "caution": "Some of these results are doubtful; see the notes after them.", "values": {"formation_energy_eV_per_atom": -2.418, "energy_above_hull_meV_per_atom": 52, "band_gap_eV": 1.02, "gap_is_direct": false, "least_direct_gap_eV": 1.03, "density_g_per_cm3": 4.18, "volume_Å3_per_atom": 11.46, "magnetic_order": "antiferromagnetic", "kind_of_order_is_decided_in_this_method": true, "net_moment_μB_per_formula_unit": 0.0, "dimensions_of_bonding": 3, "is_polar": true, "nearest_neighbours_Å": {"Si–O": 1.6, "Mn–O": 1.84}, "neighbours": {"Mn1": "6 O (5 at 2.09 to 2.20 and 1 at 2.71 Å) [MnO₆ octahedron, uneven bonds, angles 65 to 121°]", "Mn2": "6 O (5 at 1.85 to 2.10 and 1 at 2.42 Å) [MnO₆ octahedron, uneven bonds, angles 76 to 101°]", "Mn3": "6 O at 1.84 to 2.32 Å [MnO₆ octahedron, uneven bonds, angles 73 to 100°]", "Mn4 and Mn5": "6 O at 2.14 to 2.33 Å [MnO₆ octahedron, angles 70 to 112°]", "Mn6 and Mn7": "6 O at 2.02 to 2.51 Å [MnO₆ octahedron, uneven bonds, angles 66 to 121°]", "Si1, Si2 and Si3": "4 O at 1.60 to 1.68 Å [SiO₄ tetrahedron, angles 98 to 120°]", "O1 and O13": "1 Si at 1.63 to 1.65 Å and 3 Mn (2 at 2.00 to 2.16 and 1 at 2.51 to 2.71 Å)", "O2 and O10": "3 Mn at 1.84 to 2.10 Å", "O3, O4, O5, O7, O8, O11, O12 and O14": "1 Si at 1.61 to 1.68 Å and 3 Mn at 2.07 to 2.33 Å", "O6": "1 Si at 1.64 Å and 3 Mn (1 at 2.00, 1 at 2.25 and 1 at 2.40 Å)", "O9": "1 Si at 1.60 Å and 3 Mn (1 at 2.14, 1 at 2.26 and 1 at 2.42 Å)"}, "shortest_distances_of_other_pairs_Å": {"Mn–Si": 2.7, "Mn–Mn": 2.93, "Si–Si": 3.82}, "lowest_mixture_of_other_formulas": [{"formula": "Mn2SiO4", "space_group": "Pnma", "share_of_atoms": 0.583, "formation_energy_eV_per_atom": -2.529, "structure_is_from": "the Materials Project"}, {"formula": "Mn7SiO12", "space_group": "I4_1/acd", "share_of_atoms": 0.278, "formation_energy_eV_per_atom": -2.225}, {"formula": "MnSiO3", "space_group": "P-1", "share_of_atoms": 0.139, "formation_energy_eV_per_atom": -2.711, "structure_is_from": "the Materials Project"}], "energy_above_that_mixture_meV_per_atom": 52}, "structure": {"cell": {"a": 10.504, "b": 4.86, "c": 11.161, "beta": 105.03}, "sites": [["Mn", "2a", 0.0699, 0.0159, 0.1342], ["Mn", "2a", 0.0811, 0.4518, 0.4273], ["Mn", "2a", 0.1722, 0.4698, 0.6988], ["Mn", "2a", 0.2564, 0.4878, 0.991], ["Mn", "2a", 0.3299, 0.5, 0.2937], ["Mn", "2a", 0.4112, 0.5219, 0.5924], ["Mn", "2a", 0.4246, 0.9541, 0.8444], ["Si", "2a", 0.1134, 0.0528, 0.8435], ["Si", "2a", 0.2685, 0.0671, 0.4343], ["Si", "2a", 0.3833, 0.9121, 0.1399], ["O", "2a", 0.023, 0.1827, 0.7128], ["O", "2a", 0.0591, 0.6516, 0.5617], ["O", "2a", 0.0726, 0.2026, 0.9598], ["O", "2a", 0.1109, 0.7224, 0.8514], ["O", "2a", 0.1636, 0.2159, 0.312], ["O", "2a", 0.2202, 0.2298, 0.5434], ["O", "2a", 0.2375, 0.7787, 0.1393], ["O", "2a", 0.2553, 0.2026, 0.8433], ["O", "2a", 0.2714, 0.7374, 0.4317], ["O", "2a", 0.3208, 0.6837, 0.7189], ["O", "2a", 0.3795, 0.2454, 0.1443], ["O", "2a", 0.4128, 0.2023, 0.4367], ["O", "2a", 0.417, 0.7789, 0.0178], ["O", "2a", 0.4823, 0.7613, 0.2601]], "relaxed_in": "r²SCAN+U (U = 1.7 eV on Mn)", "before_relaxation": {"source": "a calculated one from the Materials Project", "space_group": "P2_1", "cell": {"a": 10.617, "b": 4.904, "c": 11.302, "beta": 104.17}, "sites": [["Mn", "2a", 0.0681, 0, 0.1459], ["Mn", "2a", 0.0769, 0.4708, 0.4256], ["Mn", "2a", 0.1723, 0.4807, 0.7007], ["Mn", "2a", 0.2528, 0.4827, 0.9968], ["Mn", "2a", 0.3284, 0.4902, 0.2952], ["Mn", "2a", 0.4088, 0.5028, 0.5915], ["Mn", "2a", 0.4272, 0.9515, 0.8478], ["Si", "2a", 0.1187, 0.058, 0.8517], ["Si", "2a", 0.2707, 0.0664, 0.4419], ["Si", "2a", 0.3837, 0.9054, 0.1426], ["O", "2a", 0.0226, 0.2074, 0.7305], ["O", "2a", 0.0566, 0.6758, 0.5687], ["O", "2a", 0.083, 0.1967, 0.9726], ["O", "2a", 0.1163, 0.7271, 0.8522], ["O", "2a", 0.1711, 0.2082, 0.3168], ["O", "2a", 0.2323, 0.2294, 0.5546], ["O", "2a", 0.239, 0.7694, 0.1437], ["O", "2a", 0.26, 0.2039, 0.8454], ["O", "2a", 0.2711, 0.7341, 0.4371], ["O", "2a", 0.3308, 0.6846, 0.7174], ["O", "2a", 0.3816, 0.2377, 0.1459], ["O", "2a", 0.4167, 0.1998, 0.4411], ["O", "2a", 0.4195, 0.7671, 0.0217], ["O", "2a", 0.4814, 0.7557, 0.2622]]}}, "notes_on_the_results": {"notes": ["Through its 6 O, each Mn shares edges with 2 to 4 Mn and 1 to 2 Si, and corners with 4 to 8 Mn (Mn–O–Mn 109 to 138°) and 2 to 4 Si. Through its 4 O, each Si shares edges with 3 Mn, and corners with 6 Mn.", "No other structure of this formula was found to lie lower.", "Occupations of the d shells' natural orbitals, out of 1 for each spin, with U = 1.7 eV on Mn: Mn1, majority 1.00 × 2, 0.99 × 3 and minority 0.09, 0.06, 0.03 × 2, 0.02; Mn2, majority 1.00, 0.99 × 2, 0.96, 0.51 and minority 0.23, 0.13, 0.08, 0.07, 0.05; Mn3, majority 1.00, 0.99 × 2, 0.98, 0.53 and minority 0.22, 0.12, 0.10, 0.07, 0.04; Mn4, majority 1.00 × 2, 0.99 × 3 and minority 0.09 × 2, 0.03, 0.02 × 2. Other sites are left out.", "The electrons with a U may settle in several states, and this is the lowest that a search found in this cell."]}, "run_times": {"relaxation_and_ground_state": ["The learned potential PET-OMat, first guess at the structure, which DFT may not use (48 atoms): 18 s on 4 vCPUs (AMD EPYC).", "r²SCAN+U single point, 4 runs (48 atoms, spin-polarised): from 21 s (18 k-points) to 2.2 min (96 k-points) on 16 vCPUs, summing to 6.0 min.", "r²SCAN+U single point (48 atoms, 18 k-points, spin-polarised): 56 s on 4 vCPUs (AMD EPYC 9R45).", "r²SCAN+U single point, 2 runs (spin-polarised): 6 s (48 atoms, 96 k-points) and 8 s (96 atoms, 48 k-points) on one H100 GPU.", "r²SCAN+U search for the lowest filling of the orbitals (48 atoms, 9 k-points, spin-polarised, light settings): 7.1 min on 4 vCPUs (Intel Xeon).", "r²SCAN+U search for the lowest filling of the orbitals (96 atoms, 4 k-points, spin-polarised, light settings): 75 s on 16 vCPUs (AMD EPYC).", "r²SCAN+U relaxation (48 atoms, 72 k-points, spin-polarised, 11 steps): 14 s on one H100 GPU.", "r²SCAN+U relaxation, 4 runs (spin-polarised): from 69 s (48 atoms, 36 k-points, 7 steps) to 4.7 min (96 atoms, 20 k-points, 8 steps) on 16 vCPUs (AMD EPYC), summing to 11 min.", "r²SCAN+U single point, 60 runs (spin-polarised): from 24 s (48 atoms, 36 k-points, light settings) to 3.8 min (96 atoms, 48 k-points) on 16 vCPUs, summing to 53 min.", "r²SCAN+U relaxation, 3 runs (96 atoms, 18 k-points, spin-polarised): from 3.0 min to 6.2 min (both of those: 8 steps) on 16 vCPUs, summing to 13 min.", "r²SCAN+U single point with band energies, 2 runs (96 atoms, 48 k-points, spin-polarised): 6.0 min (bands at 45 k-points) and 15 min (bands at 37 k-points) on 16 vCPUs.", "Together these used 28 vCPU-hours and 28 s of an H100."]}}